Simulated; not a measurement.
{"formula": "BaNd2ZnO5", "space_group": "I4/mcm", "property": "the electronic and static permittivities, Born charges and optical vibrations at Γ", "method": {"name": "the dielectric response, starting from the crystal as relaxed in B3LYP", "program": "our DFT code", "run_in": "B3LYP", "as_run": ["Our DFT code calculated the response to a field and the vibrations at Γ by perturbation theory in B3LYP, for the relaxed crystal. The force constants come from a coarser k-mesh than usual, and are corrected by the change that r²SCAN shows between the two."], "by_quantity": ["birefringence: B3LYP, of the electrons alone, at long wavelengths; in size", "refractive index: B3LYP, of the electrons alone, at long wavelengths"], "in_general": "Perturbation theory gives the electronic permittivity and, except in most magnets, the Born charges. Where it can't take the ground state's functional, another stands in. Harmonic vibrations give the ions' part. Against measurements, r²SCAN's electronic permittivity was typically 5% off (HSE06's 2%), at worst 31% high or 66% low, and the top frequency 3%. Across 120 crystals, r²SCAN's static permittivity was typically 4% off below 20, and 21% above. Our DFT code gives the electrons' response and force constants. A repeat uses VASP. Our own scripts take slopes where runs give only forces or Berry phases, impose symmetry and sum rules, find the modes, and apply Gonze and Lee's formulas.", "caveats": ["Our PAW files hold the 4f electrons of Nd in the core, as those of a trivalent ion, so its 4f moments and levels are left out unless a method treats that shell by name."]}, "notes": ["Our DFT code calculated the response to a field and the vibrations at Γ by perturbation theory in B3LYP, for the relaxed crystal. The force constants come from a coarser k-mesh than usual, and are corrected by the change that r²SCAN shows between the two."], "values": {"electronic_permittivity": 4.1, "static_permittivity": 30.0, "refractive_index": 2.026, "birefringence": 0.015, "lowest_optical_vibration_at_Γ_in_cm⁻¹": 66, "highest_vibration_at_Γ_without_the_longitudinal_shift_in_cm⁻¹": 637, "highest_vibration_at_Γ_with_the_longitudinal_shift_in_cm⁻¹": 645}, "structure": {"cell": {"a": 6.847, "c": 11.69}, "sites": [["Ba", "4a", 0, 0, 0.25], ["Nd", "8h", 0.1747, 0.6747, 0], ["Zn", "4b", 0, 0.5, 0.25], ["O", "4c", 0, 0, 0], ["O", "16l", 0.1436, 0.6436, 0.3691]], "relaxed_in": "B3LYP", "starting_structure": "a measured one from the Crystallography Open Database"}, "notes_on_the_results": {"notes": ["Electronic permittivity ε∞, with the ions held: 4.12 in the plane of a and b and 4.06 along c, with a mean of 4.10. Well below the gap and above the vibrations, the mean gives a refractive index of 2.026, and the birefringence is 0.015, with the lower index for a field along c.", "Born charges in e, as means over directions: Ba +2.69 (principal values +2.52, +2.52 and +3.04), Nd +3.93 (principal values +3.46, +3.95 and +4.38), Zn +2.05 (principal values +1.74, +1.74 and +2.67), O1 −2.61 (principal values −2.92, −2.92 and −2.01), O2 −2.50 (principal values −3.04, −2.24 and −2.21).", "Static permittivity, with the ions free and the cell held: 31.5 in the plane of a and b and 27.0 along c, with a mean of 30.0. Of the 25.9 that the ions add to the mean, 6.73 comes from the vibration at 162 cm⁻¹ (kinetic energy 53% Nd and 46% O), 6.45 from that at 136 cm⁻¹ (49% Nd, 29% Zn and 20% O) and 4.09 from that at 96 cm⁻¹ (70% Ba and 16% O). The lowest vibration that adds 0.1 or more is at 92 cm⁻¹ (69% Ba and 26% Nd), and adds 1.23. The polar vibrations' mean frequency, weighted by what each adds and taken over inverse squares, is 139 cm⁻¹.", "Optical vibrations at Γ, without the longitudinal shift, run from 66 to 637 cm⁻¹, and number 51. The lowest one's kinetic energy is 80% Ba and 16% Nd, and the highest one's 100% O. With the field that a long polar wave brings, the highest frequency in any direction is 645 cm⁻¹, and that vibration's kinetic energy is 88% O."]}, "run_times": {"this_calculation": ["Our DFT code, B3LYP DFPT Γ-point phonons with their ground state (18 atoms, 16 k-points): 18 min on 16 vCPUs (Intel Xeon).", "Our DFT code, r²SCAN DFPT Γ-point phonons with their ground state, 2 runs (18 atoms): 52 s (16 k-points) and 97 s (32 k-points) on 16 vCPUs (AMD EPYC).", "Our DFT code, B3LYP single point (18 atoms, 16 k-points): 41 s on 16 vCPUs (Intel Xeon).", "Our DFT code, B3LYP DFPT permittivity and Born charges with their ground state (18 atoms, 16 k-points): 2.2 min on 16 vCPUs (AMD EPYC).", "Together these used 6.3 vCPU-hours."]}}